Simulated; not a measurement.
{"title": "Infrared bands before and after a step. Si₂H₆(g) → SiH₃* + SiH₃*, at an adatom and the nearest rest atom (bare Si and bare Si) on Si(111)-2×2 with adatoms", "sort": "dissociative adsorption", "process": "epitaxy on Si from the vapour, or its doping, pretreatment or contamination", "equation": "Si₂H₆(g) → SiH₃* + SiH₃*", "surface": "Si(111)-2×2 with adatoms: one adatom over a second-layer atom (the T4 site) and one rest atom in each 2×2 unit, as a model of the clean face's larger reconstruction. It is clean. The site is an adatom and the nearest rest atom (Si and Si), which are bare. In the equation, * marks a group on the surface.", "molecules": ["disilane"], "series": [{"series": "dissociative adsorption, as the reaction changes (crystal: Si; face: (111)-2×2 with adatoms; cover of the other sites: none; at an adatom and the nearest rest atom (bare Si and bare Si))", "what_changes": "the reaction", "here": "Si₂H₆(g) → SiH₃* + SiH₃*"}, {"series": "dissociative adsorption, as the crystal changes (reaction: Si₂H₆(g) → SiH₃* + SiH₃*; face: (111)-2×2 with adatoms; cover of the other sites: none; site: an adatom and the nearest rest atom)", "what_changes": "the crystal", "here": "Si, at an adatom and the nearest rest atom (bare Si and bare Si)"}], "method": {"structures": "The slab has 8 atomic layers, and was built at the bulk's r²SCAN+rVV10 lattice constants. Its lowest two layers are held, as is the underside's ending of H. The top's reconstruction and cover were chosen, and weren't tested against others. A learned potential (or in a few steps a rule) proposed the step's product, and r²SCAN+rVV10 in our DFT code relaxed it and the surface before the step. Lower forms may exist. The periodic cell is 13.31 by 13.31 Å at 60°, with about 10 Å of vacuum along z. For this record each method relaxed all but the 36 held atoms again, in that same cell, by our quasi-Newton optimiser on VASP's forces, to 0.015 eV/Å unless a doubt says otherwise.", "dft": "Plane-wave PAW DFT in VASP 6.6.1, with a cutoff of 520 eV, a 2×2 mesh of k-points shifted from Γ by 0.5 and 0.5 of a step, Gaussian smearing of 0.02 eV, a dipole correction, and no spin unless a note says so. A value is r²SCAN+rVV10's unless it names another method.", "vibrations": "Each method's force constants are from central differences of its forces, at ±0.03 Å, or ±0.015 Å for an H on C, N, O, F or another H. Only the atoms whose positions are listed move: the added and the reacting groups, some other groups whose bond to H the step stretches, shortens or turns, and some of the atoms that hold them. The others are held in place, and atoms that a translation of the slab relates share their constants.", "bands": "A band gathers nearby modes with one assignment, and gives their summed intensity and their mean wavenumber, weighted by the intensities of r²SCAN+rVV10's modes. Another method's modes, and those with every moving H replaced by D, are matched by overlap, and left out where that is poor. Modes under 300 cm⁻¹ aren't given, nor the slab's own, nor most that are dark because like groups move out of phase. A band's coupling is the kinetic energy that the held neighbours would have as free masses, as a share of its own. It's stated from 4%, where the band is less sure, and the band is left out from 8%, or from 30% for a ligand's own motion. Some that are given still lie among the slab's own phonons, and would mix with them.", "assignments": "Our code makes the assignments, by each bond's share of the potential energy and the bends' kinetic energies. Shares are rough for bends, and for bonds in a ring or a bridge, so a name with a share under half is unsure too. “On” lists a group's bonded neighbours, and a dash says nothing of a bond's order. Symmetric and antisymmetric compare a bridge's bonds to like atoms, and otherwise the like bonds of the atom that is named first. A force constant is the Cartesian one between the bond's two atoms, along the bond, and not a valence one.", "intensities": "An intensity is the usual double-harmonic one, per mole of cells, for only the named directions of the field. The normal one is from the slope of the whole cell's dipole, so it includes the slab's screening, and is that for a field in the vacuum. That slope is found from the forces in fields of ±0.1 V/Å. The in-plane one sums both directions, from PBEsol's Born charges by perturbation theory, with no dipole correction. These are rough on so few k-points, and what their sum misses zero by is taken off the slab's own heavy atoms. ", "anharmonicity": "“With anharmonicity” is an estimate for stretches of H, which takes each bond as a Morse oscillator whose exponent is from DFT's forces at ±0.06 Å, with one exponent for all of a carbon's H. It's rough for hydrogen-bonded groups."}, "known_errors": ["Against 31 measured bands of groups on semiconductors, r²SCAN+rVV10's wavenumbers (with anharmonicity for stretches of H, and otherwise harmonic) are a median 0.6% off, or 12 cm⁻¹, with 12 too high. 30 are within 6%, and the worst is 7% off. Of 23 differences of 20 cm⁻¹ or more between like bands, 23 have the right sign, and their median error is 30%. That passed our marks, which were a median of 2.5%, nine in ten within 6%, four signs in five, and differences to 50%.", "Intensities weren't checked on surfaces. In 21 measured bands of 8 small gases, r²SCAN+rVV10's are a median 18% off, and lie between 0.7 and 1.6 times the measured ones, which are themselves unsure by 10 to 20%.", "On 10 structures, letting one more shell of atoms move moved the bands above 1200 cm⁻¹ by a median of under 0.1% (at most 0.9%), and moved or split the lower ones by a median 0.7% (at most 7.4%). The former's intensities of over 10 km/mol changed by a median of under 1% (at most 87%).", "On 10 structures, a cutoff of 800 eV with finer grids (or on a metal a finer k-mesh and semicore shells) moved the bands above 1200 cm⁻¹ by a median 0.4% (at most 0.9%), and moved or split the lower ones by a median 0.2% (at most 2.1%). The former's intensities of over 10 km/mol changed by a median 3% (at most 25%).", "Wavenumbers are unscaled, and are for this one structure at rest, with its periodic images moving in phase. Overtones, Fermi resonances, line widths, temperature, other conformers and sites, and coupling to groups that are held are all left out."], "after_the_step": {"moving_atoms": "Si₄H₆", "modes_given": "18 of 30", "bands": [{"assignment": "antisymmetric Si–H stretch of SiH₃ on Si", "at": "Si112 Si113", "modes": 4, "harmonic_per_cm": {"r²SCAN+rVV10": 2207, "rev-vdW-DF2": 2136, "PBEsol": 2142}, "range_per_cm": [2202, 2216], "with_anharmonicity_per_cm": 2129, "harmonic_with_D_per_cm": 1594, "normal_intensity_km_per_mol": {"r²SCAN+rVV10": 1.5, "rev-vdW-DF2": 1.4, "PBEsol": 0.1}, "in_plane_intensity_km_per_mol": {"PBEsol": 390}, "bond_Å": {"r²SCAN+rVV10": 1.486, "rev-vdW-DF2": 1.497, "PBEsol": 1.5}, "force_constant_eV_per_Å2": 16.6}, {"assignment": "symmetric Si–H stretch of SiH₃ on Si", "at": "Si112 Si113", "modes": 2, "harmonic_per_cm": {"r²SCAN+rVV10": 2197, "rev-vdW-DF2": 2125, "PBEsol": 2127}, "range_per_cm": [2188, 2199], "with_anharmonicity_per_cm": 2120, "harmonic_with_D_per_cm": 1562, "normal_intensity_km_per_mol": {"r²SCAN+rVV10": 53, "rev-vdW-DF2": 53, "PBEsol": 46}, "in_plane_intensity_km_per_mol": {"PBEsol": 6.6}, "bond_Å": {"r²SCAN+rVV10": 1.486, "rev-vdW-DF2": 1.497, "PBEsol": 1.5}, "force_constant_eV_per_Å2": 16.6}, {"assignment": "antisymmetric deformation of SiH₃ on Si", "at": "Si112 Si113", "modes": 4, "harmonic_per_cm": {"r²SCAN+rVV10": 932, "rev-vdW-DF2": 901, "PBEsol": 882}, "range_per_cm": [928, 936], "harmonic_with_D_per_cm": 668, "normal_intensity_km_per_mol": {"r²SCAN+rVV10": 0.7, "rev-vdW-DF2": 0.4, "PBEsol": 0.1}, "in_plane_intensity_km_per_mol": {"PBEsol": 220}}, {"assignment": "umbrella of SiH₃ on Si", "at": "Si112 Si113", "modes": 2, "harmonic_per_cm": {"r²SCAN+rVV10": 861, "rev-vdW-DF2": 833, "PBEsol": 807}, "range_per_cm": [846, 865], "harmonic_with_D_per_cm": 640, "normal_intensity_km_per_mol": {"r²SCAN+rVV10": 260, "rev-vdW-DF2": 250, "PBEsol": 220}, "in_plane_intensity_km_per_mol": {"PBEsol": 4.9}}, {"assignment": "rock of SiH₃ on Si", "at": "Si112 Si113", "modes": 4, "harmonic_per_cm": {"r²SCAN+rVV10": 499, "rev-vdW-DF2": 478, "PBEsol": 467}, "range_per_cm": [496, 522], "harmonic_with_D_per_cm": 385, "normal_intensity_km_per_mol": {"r²SCAN+rVV10": 0.0, "rev-vdW-DF2": 0.0, "PBEsol": 0.1}, "in_plane_intensity_km_per_mol": {"PBEsol": 31}}, {"assignment": "Si–Si stretch of SiH₃ on Si", "at": "Si112 Si113", "share_percent": 77, "mixed_with": "motion of the slab's own bonds (23%)", "coupling_percent": 4, "modes": 2, "harmonic_per_cm": {"r²SCAN+rVV10": 477, "rev-vdW-DF2": 462, "PBEsol": 467}, "range_per_cm": [457, 478], "harmonic_with_D_per_cm": 466, "normal_intensity_km_per_mol": {"r²SCAN+rVV10": 4.2, "rev-vdW-DF2": 4.3, "PBEsol": 4.9}, "in_plane_intensity_km_per_mol": {"PBEsol": 0.1}, "bond_Å": {"r²SCAN+rVV10": 2.346, "rev-vdW-DF2": 2.357, "PBEsol": 2.348}, "force_constant_eV_per_Å2": 8.8}], "agreement": "rev-vdW-DF2's wavenumbers lie a mean 3.4% below r²SCAN+rVV10's, and it agrees on the order of 2 of 2 pairs of bands 20 to 200 cm⁻¹ apart. PBEsol's wavenumbers lie a mean 4.4% below r²SCAN+rVV10's, and it agrees on the order of 1 of 2 pairs of bands 20 to 200 cm⁻¹ apart.", "positions_Å": "Si3 5.55 1.92 16.52; Si110 9.99 1.92 17.83; Si112 10.05 1.92 20.17; Si113 5.56 1.93 18.86; H114 4.17 1.92 19.39; H115 6.26 3.14 19.36; H116 6.27 0.72 19.37; H117 10.76 0.71 20.64; H118 10.78 3.13 20.64; H119 8.68 1.94 20.74"}, "difference_spectrum": {"about": "r²SCAN+rVV10's harmonic spectrum of the moving groups alone, after the step less before, for a field along the normal, with Gaussian lines 20 cm⁻¹ wide at half height. These are its largest peaks above 1000 cm⁻¹ that come from the bands given, each as the km/mol of one line of the same height. A band that only shifts makes a loss beside a gain, though one of the two can be too low or too weak to be listed. Gases aren't included. Nor are any groups that were held, whose intensities can change by as much or more, as an adsorbate screens or turns them.", "peaks": [{"per_cm": 2198, "gain": 48, "mostly": "symmetric Si–H stretch of SiH₃ on Si"}]}, "notes": ["No bands were calculated before the step, where the reacting site has only bare atoms."], "run_times": ["r²SCAN+rVV10 relaxation in VASP, after a rough warm-up in PBEsol (119 atoms): 855 s on 32 vCPUs (AMD EPYC).", "r²SCAN+rVV10 force constants and dipole derivatives by finite differences in VASP, after a rough warm-up in PBEsol, 3 runs (119 atoms): 7,072 to 8,201 s each on 32 vCPUs (AMD EPYC).", "r²SCAN+rVV10 forces in two fields along the normal in VASP, after a rough warm-up in PBEsol (119 atoms): 1,075 s on 32 vCPUs (AMD EPYC).", "rev-vdW-DF2 relaxation in VASP, after a rough warm-up in PBEsol (119 atoms): 2,260 s on 16 vCPUs (AMD EPYC).", "rev-vdW-DF2 force constants and dipole derivatives by finite differences in VASP, after a rough warm-up in PBEsol, 2 runs (119 atoms): 6,874 to 8,183 s each on 16 vCPUs (AMD EPYC).", "rev-vdW-DF2 forces in two fields along the normal in VASP, after a rough warm-up in PBEsol (119 atoms): 1,585 s on 16 vCPUs (AMD EPYC).", "PBEsol relaxation in VASP, after a rough warm-up in PBEsol (119 atoms): 954 s on 16 vCPUs (AMD EPYC).", "PBEsol force constants and dipole derivatives by finite differences in VASP, after a rough warm-up in PBEsol, 2 runs (119 atoms): 2,611 to 7,208 s each on 16 vCPUs (AMD EPYC).", "PBEsol Born charges by perturbation theory in VASP, after a rough warm-up in PBEsol (119 atoms): 3,779 s on 16 vCPUs (AMD EPYC).", "PBEsol forces in two fields along the normal in VASP, after a rough warm-up in PBEsol (119 atoms): 969 s on 16 vCPUs (AMD EPYC)."]}